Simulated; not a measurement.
{"formula": "C24H24Cl6Cu2N4O8", "space_group": "P-1", "property": "magnetic ordering temperature, exchange couplings and magnons", "method": {"name": "r²SCAN+rVV10 fit to collinear orders' energies, with a classical Monte Carlo", "program": "The DFT code and UppASD 6.0.2", "known_error": "Our tests had too few crystals with such spins to give its error."}, "notes": ["The couplings are from the energies of collinear orders, with the relaxed crystal held. 13 runs were made, in cells of up to 136 atoms. The k-meshes have 12 to 18 points.", "This fit gave KCuF₃ five times its measured temperature, so with spins on Cu its temperatures may be far too high.", "The Curie–Weiss temperature is much rougher than an ordering temperature, and can have the wrong sign where couplings compete.", "A coupling's neighbours are the number of such pairs that an atom of its first site has, on average.", "With the same couplings, quantum spins S would have mean-field and Curie–Weiss temperatures (S + 1)/S times as large as these classical ones.", "The remaining notes are on the crystal's structure and ground state.", "Without a U, the gap in r²SCAN+rVV10 of a compound with moments on an open d shell can be several times too narrow.", "r²SCAN+rVV10 can choose the wrong magnetic order, or give one to a crystal that really has none."], "caution": "Some of these results are doubtful; see the notes after them.", "values": {"neel_temperature_K": null, "mean_field_temperature_K": null, "curie_weiss_temperature_K": -99, "model_keeps_the_order": true, "magnon_bandwidth_meV": null, "mean_spins_with_what_they_induce_μB": {"Cu": 1.0}, "chief_couplings": [{"pair": "Cu–Cu", "distance_Å": 2.55, "neighbours": 1, "spins": "opposed", "J_meV": -25.6}, {"pair": "Cu–Cu", "distance_Å": 6.43, "neighbours": 1, "spins": "opposed", "J_meV": 0.0}, {"pair": "Cu–Cu", "distance_Å": 7.35, "neighbours": 1, "spins": "opposed", "J_meV": 0.0}, {"pair": "Cu–Cu", "distance_Å": 7.47, "neighbours": 2, "spins": "parallel", "J_meV": 0.0}]}, "structure": {"cell": {"a": 7.467, "b": 7.776, "c": 13.638, "alpha": 103.65, "beta": 103.55, "gamma": 89.07}, "sites": [["N", "2i", 0.1182, 0.2871, 0.2108], ["N", "2i", 0.1284, 0.2898, 0.3098], ["H", "2i", -0.0033, 0.7503, 0.5793], ["H", "2i", 0.0358, 0.7703, 0.9383], ["H", "2i", 0.0829, 0.3823, 0.6714], ["H", "2i", 0.0987, 0.9294, 0.437], ["H", "2i", 0.1853, 0.053, 0.025], ["H", "2i", 0.211, 1.0183, 0.5705], ["H", "2i", 0.2716, 0.2576, 0.7163], ["H", "2i", 0.2666, 0.4808, 0.7809], ["H", "2i", 0.2939, 0.8775, 0.7077], ["H", "2i", 0.2619, 0.575, 0.2238], ["H", "2i", 0.317, 0.0437, 0.4727], ["H", "2i", 0.4499, 0.1894, 0.1647], ["Cu", "2i", 0.3748, 0.4165, 0.4234], ["C", "2i", 0.0164, 0.7648, 0.6622], ["C", "2i", 0.0342, 0.778, 0.8597], ["C", "2i", 0.1788, 0.8344, 0.7332], ["C", "2i", 0.1886, 0.8469, 0.8375], ["C", "2i", 0.231, 0.3886, 0.705], ["C", "2i", 0.2302, 0.9535, 0.4938], ["C", "2i", 0.2519, 0.6753, 0.1793], ["C", "2i", 0.3235, 0.0287, 0.0144], ["C", "2i", 0.3271, 0.7839, 0.4968], ["C", "2i", 0.3351, 0.4364, 0.6325], ["C", "2i", 0.3487, 0.9244, 0.9203], ["C", "2i", 0.4727, 0.1044, 0.0936], ["O", "2i", 0.2585, 0.6467, 0.4288], ["O", "2i", 0.2656, 0.3806, 0.5364], ["O", "2i", 0.473, 0.7912, 0.5678], ["O", "2i", 0.4853, 0.5264, 0.6719], ["Cl", "2i", 0.0146, 0.7021, 0.1263], ["Cl", "2i", 0.3666, 0.5982, 0.078], ["Cl", "2i", 0.3555, 0.8763, 0.2628]], "relaxed_in": "r²SCAN+rVV10", "starting_structure": "a measured one from the Crystallography Open Database"}, "ground_state": {"method": "r²SCAN+rVV10", "program": "dft", "energy_above_hull_meV_per_atom": 301, "magnetic_order": "antiferromagnetic"}, "notes_on_the_results": {"notes": ["They are fitted to E = −Σ J e·e over pairs of unit vectors, so a positive J favours parallel spins. There are 5 couplings, out to 11.9 Å, which take in those of longer bonds. Of the couplings, 1 is too small to tell from none, and taken as none. The fit misses the energies by 0.00 meV per spin, where those energies span 26 meV per spin.", "All of one atom's couplings add up to: Cu +25.5 meV. In such a sum each counts as positive where it favours this order. In the model, parallel spins lie 26 meV per spin above this order, with the structure held.", "This order isn't quite stable in the model, but cooling it in UppASD finds nothing that is lower by a thousandth of its energy.", "In a classical Monte Carlo (UppASD) it is disordered even at a twenty-fifth of the 99 K of mean field, so no ordering temperature or magnons are given. Its couplings of over a twentieth of the strongest join the spins only into small groups.", "The remaining notes are on the crystal's structure and ground state.", "Its volume ends 6% smaller than in the measured structure from which it began. The calculation leaves out thermal and zero-point expansion."]}, "run_times": {"this_property": ["r²SCAN+rVV10 single point, 13 runs (spin-polarised): from 21 s (68 atoms, 18 k-points) to 54 s (136 atoms, 12 k-points) on 16 vCPUs (AMD EPYC), summing to 9.3 min.", "UppASD, classical Heisenberg Monte Carlo temperature scan with the model's ground state and spin waves (2 spins and 5 couplings per cell, supercells of some thousands of spins): 7 s on 16 vCPUs (AMD EPYC).", "Together these used 2.5 vCPU-hours."]}}